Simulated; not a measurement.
{"formula": "Sr2La4Bi3O2", "space_group": "I4/mmm", "property": "Bader charges", "method": {"name": "r²SCAN+rVV10, with Bader's analysis of the density", "program": "our DFT code", "known_error": "In our tests on over 100 crystals, our DFT code's and VASP's mean charges of an element differed by 0.01 e in the median, and by about 0.3 e at most, in perchlorates, where our DFT code's match a calculation with all the electrons."}, "notes": ["A Bader charge is not an oxidation state: in a salt it's usually smaller, and in an alloy it also counts how the atoms share the space.", "Our own script averages the atoms' charges, and gives any maximum of the density on a bond between two like atoms of a non-metal or metalloid to those atoms.", "Electrons between the atoms, as in an electride, count as an atom's unless the density has a maximum there.", "The values leave out spin–orbit coupling."], "values": {"mean_charges_e": {"Sr": 1.43, "La": 1.39, "Bi": -1.83, "O": -1.45}, "mean_basin_volumes_Å3": {"Sr": 21.6, "La": 24.1, "Bi": 52.1, "O": 15.4}}, "structure": {"cell": {"a": 4.926, "c": 26.908}, "sites": [["Sr", "4e", 0, 0, 0.304], ["La", "8g", 0, 0.5, 0.0829], ["Bi", "2a", 0, 0, 0], ["Bi", "4e", 0, 0, 0.1757], ["O", "4e", 0, 0, 0.3992]], "relaxed_in": "r²SCAN+rVV10", "starting_structure": "a calculated one from the Alexandria database"}, "ground_state": {"method": "r²SCAN+rVV10", "program": "our DFT code", "energy_above_hull_meV_per_atom": 42, "magnetic_order": "none"}, "run_times": {"this_property": ["Our DFT code, r²SCAN+rVV10 single point with Bader charges (11 atoms, 288 k-points): 49 s on 4 vCPUs (AMD EPYC)."]}}